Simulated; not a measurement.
{"formula": "MnNiCu2", "space_group": "P4/mmm", "property": "Bader charges", "method": {"name": "r²SCAN, with Bader's analysis of the density", "program": "our DFT code", "known_error": "In our tests on over 100 crystals, our DFT code's and VASP's mean charges of an element differed by 0.01 e in the median, and by about 0.3 e at most, in perchlorates, where our DFT code's match a calculation with all the electrons."}, "notes": ["A Bader charge is not an oxidation state: in a salt it's usually smaller, and in an alloy it also counts how the atoms share the space.", "Our own script averages the atoms' charges, and gives any maximum of the density on a bond between two like atoms of a non-metal or metalloid to those atoms.", "Electrons between the atoms, as in an electride, count as an atom's unless the density has a maximum there.", "The remaining notes are on the crystal's structure and ground state.", "r²SCAN can give a metal moments that are too large, or that the real one lacks, and can choose the wrong order."], "values": {"mean_charges_e": {"Mn": 0.69, "Ni": -0.29, "Cu": -0.2}, "mean_basin_volumes_Å3": {"Mn": 10.8, "Ni": 12.4, "Cu": 12.2}}, "structure": {"cell": {"a": 3.583, "c": 3.701}, "sites": [["Mn", "1a", 0, 0, 0], ["Ni", "1c", 0.5, 0.5, 0], ["Cu", "2e", 0, 0.5, 0.5]], "relaxed_in": "r²SCAN", "starting_structure": "a calculated one from the Alexandria database"}, "ground_state": {"method": "r²SCAN", "program": "our DFT code", "energy_above_hull_meV_per_atom": 58, "magnetic_order": "ferromagnetic"}, "run_times": {"this_property": ["Our DFT code, r²SCAN single point with Bader charges (4 atoms, 4,356 k-points, spin-polarised): 87 s on 4 vCPUs (Intel Xeon)."]}}